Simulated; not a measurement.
{"property": "core-level binding energies and their shifts (XPS)", "surface": "bare Si(100), with buckled dimers (p(2×2))", "species": "EtNH2 (ethylamine), adsorbed whole. Its N is bonded to 1 Si of the surface.", "structure_from": "r²SCAN+rVV10 in our DFT code relaxed it, after a search with a learned potential. It's the lowest structure found in which the adsorbate stays whole, and its reactions, which may lead lower, weren't searched for. In that functional it lies at -2.01 eV from the clean slab and the free adsorbate.", "series": ["Core levels after adsorption of ammonia and the primary amines, RNH2, on bare Si(100), with buckled dimers (p(2×2)), changing the group R", "Core levels after adsorption of ethyl compounds, EtX, on bare Si(100), with buckled dimers (p(2×2)), changing the head group X", "Core levels after adsorption of EtNH2 on Si(100), changing how the surface is ended"], "slab": "The slab was cut from the bulk crystal, with 7 atomic layers and an H-capped back. The lowest 2 layers and their H are held. Here its cell has 56 Si, 23 H, 2 C and N in all, on 1.18 nm², which makes 0.85 of the added species per nm². The p(2×2) buckling stands in for the real face's closely related c(4×2).", "definition": "A binding energy is the energy that takes one electron out of that atom's core shell, with the other electrons relaxed and the nuclei held, as in the main line of an X-ray photoelectron spectrum (XPS). It counts from the clean face's vacuum level, with the substrate's own lines held where they are on the clean face, as spectra are aligned in practice. A measured spectrum counts from the sample's Fermi level, and so lies several eV lower, so it's the distances between the lines here, the substrate's included, that compare with one. A shift is this line less the other, so that a positive one is a higher binding energy. Its initial-state part is the change in the depth of the shell's Kohn–Sham level without a hole, and its final-state part is the rest, which is negative where the hole is better screened. Satellites, multiplets and vibrations are left out.", "method": "Plane-wave PAW DFT in VASP 6.6.1, in r²SCAN, HSE06 and PBEsol, all on that one structure, with a cutoff of 450 eV, real-space projectors, Gaussian smearing of 0.05 eV, a shifted 2×2 mesh, and the Coulomb kernel cut off across the vacuum. The PAW files are Si_GW, H, C and N_GW. Each energy is the difference of two self-consistent total energies, with and without the hole (ΔSCF). The hole is spherical and has no spin, and the rest of the core is frozen. The runs have no spin. The electron leaves the slab. Our own classical correction turns the thin slab, with a hole in every cell, into a thick solid with one hole. It treats the hole as a charge in a layered dielectric (after Komsa and Pasquarello, Phys. Rev. Lett. 110, 095505, 2013), whose permittivity is the slab's own answer to a field in r²SCAN. With a hole the bands' fillings are held, with few or no empty bands, so VASP's warnings of too few bands and of their order are expected. The energy is minimised until a step gains under 3 meV, or for at most 16 steps (twice, if those still gain over 30), in PBEsol from the ground state's orbitals, and then in each other functional from the last one's. That aims at the state which grows out of the ground state, though where the hole pulls an empty level down, electrons can drift into it. HSE06 took one point of that mesh, plus r²SCAN's change from there to the whole mesh. Charges are Bader's, from critic2, and count the hole's own. They're only a rough guide to a shift, since a hole makes its atom's basin swell, and the border between two atoms of one element moves easily. So a species' gain of Bader electrons overstates what the hole draws from the slab, most of all where its atom is bonded to the surface. A bond here is a distance within about 0.4 Å of the sum of two covalent radii.", "scale": "The calculation gives only differences, so each functional is made to match one measured line of each element, which no shift depends on: N 1s at 405.52 eV in NH3 gas (as given by Jana and Herbert, 2023); C 1s at 290.84 eV in CH4 gas (as given by Wang and Chong, 2025); Si 2p3/2 at 107.1 eV in SiH4 gas (our estimate from the 107.3 eV that Ozaki et al., 2016 give for Si 2p, which we take for the doublet's centre).", "known_errors": "Our lab check was on bare and ended faces of Si, Ge, diamond and SiC, small organic molecules on Si and Ge, and bare III–V faces. r²SCAN missed 31 measured shifts between two lines of one element in one sample by 0.12 eV on average, or 25% of their mean size (HSE06 by 0.12 eV and PBEsol by 0.14 eV), and by 0.6 at most, and had the right sign in 24 of the 25 of 0.2 eV or more. It missed 6 distances between lines of unlike elements by 0.17 eV on average, or 0.06% (HSE06 by 0.16 eV and PBEsol by 0.24 eV), and by 0.3 at most. In a change of those from one species or surface to another it missed by 0.23 eV, or 25% of the changes' mean size. That met our own marks. On the molecules by which we chose the PAW files, r²SCAN's shifts differed on average from those of all-electron PySCF, whose whole core relaxes, by 0.04 eV for N (1%; 8 molecules; 0.02 eV in the final-state part alone), 0.05 eV for C (1%; 10 molecules; 0.03 eV in the final-state part alone) and 0.18 eV for Si (7%; 6 molecules; 0.11 eV in the final-state part alone). In tests on a few insulators and semiconductors, a line moved by 0.03 eV on average and 0.16 at most with the holes twice as far apart, at the same coverage (21 holes, in PBEsol); by 0.03 eV on average and 0.10 at most with a thicker slab (9 holes, in PBEsol); by 0.01 eV on average and 0.08 at most with a finer k-mesh (15 holes, in PBEsol); by 0.03 eV on average and 0.13 at most with a cutoff of 600 eV and exact projectors (9 holes, in r²SCAN). No shift of a surface species from a free molecule was checked against measurements, and such a one also has the error of the face's vacuum level. The lines are for this coverage, and include the field of the species in the other cells. In three PBEsol tests outside metals, a quarter of the coverage moved a line by 0.14 to 0.37 eV, or 14 to 27% of the species' change to the vacuum level. A line also depends on its structure: bonds 0.02 Å shorter moved one molecule's Hf 4f by 0.22 eV.", "substrate": {"about": "Its own lines are of a hole on one atom near the clean slab's middle, which is only 4 Å under its outermost atoms, moved by their initial-state shifts to the mean of that element's atoms there.", "binding_energy_eV": {"Si 2p3/2": {"r²SCAN": 104.24, "HSE06": 104.29, "PBEsol": 104.34}}, "standard_deviation_of_those_atoms'_levels_in_r²SCAN_eV": {"Si": 0.17}, "electronic_permittivity_in_the_slab's_middle_in_r²SCAN": 12.7, "change_of_the_vacuum_level_from_the_clean_face's_in_r²SCAN_eV": -1.02}, "lines": [{"line": "N 1s", "atom": "N1", "which_is": "N in EtNH2, bonded to 2 H and C, and to Si of the surface", "atoms_like_it_with_itself": 1, "bond_lengths_ang": {"H": [1.02, 1.02], "C": [1.49], "surface Si": [1.93]}, "height_over_the_clean_face's_outermost_heavy_atom_ang": 1.3, "binding_energy_eV": {"r²SCAN": 406.44, "HSE06": 406.48, "PBEsol": 406.33}, "shifts": [{"from": "free EtNH2's N bonded to 2 H and C", "eV": {"r²SCAN": 1.58, "HSE06": 1.59, "PBEsol": 1.42}, "initial-state_part_in_r²SCAN_eV": 4.16, "final-state_part_in_r²SCAN_eV": -2.58}], "in_r²SCAN": {"bader_charge_without_and_with_the_hole_e": [-1.37, -1.52], "species'_gain_of_bader_electrons_with_the_hole": 0.25, "correction_for_the_hole's_images_already_included_eV": 2.6}}, {"line": "C 1s", "atom": "C2", "which_is": "C in EtNH2, bonded to 2 H, N and C", "atoms_like_it_with_itself": 1, "bond_lengths_ang": {"H": [1.09, 1.09], "N": [1.49], "C": [1.51]}, "height_over_the_clean_face's_outermost_heavy_atom_ang": 1.5, "binding_energy_eV": {"r²SCAN": 291.69, "HSE06": 291.72, "PBEsol": 291.58}, "shifts": [{"from": "free EtNH2's C bonded to 2 H, N and C", "eV": {"r²SCAN": 0.18, "HSE06": 0.18, "PBEsol": 0.02}, "initial-state_part_in_r²SCAN_eV": 2.24, "final-state_part_in_r²SCAN_eV": -2.06}], "in_r²SCAN": {"bader_charge_without_and_with_the_hole_e": [0.26, -0.78], "species'_gain_of_bader_electrons_with_the_hole": 0.2, "correction_for_the_hole's_images_already_included_eV": 2.69}}, {"line": "C 1s", "atom": "C3", "which_is": "C in EtNH2, bonded to 3 H and C", "atoms_like_it_with_itself": 1, "bond_lengths_ang": {"H": [1.09, 1.09, 1.09], "C": [1.51]}, "height_over_the_clean_face's_outermost_heavy_atom_ang": 2.9, "binding_energy_eV": {"r²SCAN": 290.87, "HSE06": 290.86, "PBEsol": 290.79}, "shifts": [{"from": "free EtNH2's C bonded to 3 H and C", "eV": {"r²SCAN": 0.27, "HSE06": 0.24, "PBEsol": 0.16}, "initial-state_part_in_r²SCAN_eV": 1.84, "final-state_part_in_r²SCAN_eV": -1.57}], "in_r²SCAN": {"bader_charge_without_and_with_the_hole_e": [0.04, -1.11], "species'_gain_of_bader_electrons_with_the_hole": 0.15, "correction_for_the_hole's_images_already_included_eV": 3.02}}, {"line": "Si 2p3/2", "atom": "Si4", "which_is": "surface Si bonded to 3 Si, and to N of the species", "atoms_like_it_with_itself": 1, "bond_lengths_ang": {"Si": [2.36, 2.36, 2.41], "species N": [1.93]}, "height_over_the_clean_face's_outermost_heavy_atom_ang": -0.5, "binding_energy_eV": {"r²SCAN": 104.97, "HSE06": 105.03, "PBEsol": 105.01}, "shifts": [{"from": "the substrate's own line", "eV": {"r²SCAN": 0.73, "HSE06": 0.74, "PBEsol": 0.67}, "initial-state_part_in_r²SCAN_eV": 0.57, "final-state_part_in_r²SCAN_eV": 0.16}], "in_r²SCAN": {"bader_charge_without_and_with_the_hole_e": [0.16, -0.57], "correction_for_the_hole's_images_already_included_eV": 2.33}}], "agreement_of_the_functionals": {"shifts_whose_sign_they_agree_on": 3, "shifts_whose_sign_they_disagree_on": 0, "other_shifts_within_0.1_eV_of_zero_in_one_or_more": 1, "their_mean_span": "0.13 eV, or 18% of the shifts' mean size"}, "clean_face's_top_atoms'_binding_energies_in_r²SCAN_eV": ["Si bonded to 3 Si, 0.0 Å deep: 103.74", "Si bonded to 4 Si, 1.5 Å deep: 104.27", "Si bonded to 3 Si, 0.7 Å deep: 104.46"], "structure": {"about": "In Å, with z along the outward normal. The atoms with lines are numbered, and the rest of the species and the slab's nearest atoms follow.", "cell_ang": [[10.872, 0.0, 0.0], [0.0, 10.872, 0.0], [0.0, 0.0, 23.0]], "atoms": ["N1 0.00 0.00 0.00", "C2 -1.05 1.05 0.13", "C3 -1.41 1.33 1.57", "Si4 0.50 -0.50 -1.80", "H -0.54 1.69 2.13", "H -2.17 2.10 1.61", "H -1.80 0.44 2.06", "H -1.92 0.70 -0.44", "H -0.67 1.94 -0.38", "H -0.30 -0.85 0.47", "H 0.85 0.30 0.48", "Si -1.44 -1.38 -2.82", "Si 1.37 1.43 -2.82", "Si 2.16 -2.17 -1.32", "Si -3.34 3.33 -1.37", "Si 2.59 0.12 -4.33", "Si -0.13 -2.60 -4.33", "Si -4.22 1.63 -2.80", "Si -1.64 4.21 -2.79", "Si -2.38 -3.02 -1.35", "Si 3.01 2.37 -1.36", "Si 1.24 -3.79 -2.79", "Si 3.79 -1.25 -2.80"]}, "run_times": ["the ground state of a slab in VASP, in PBEsol and then r²SCAN, with its answer to a field (82 atoms): 444 s on 16 vCPUs (AMD EPYC).", "the ground state of a slab in VASP, in PBEsol and then r²SCAN and then HSE06 (82 atoms): 379 s on 16 vCPUs (AMD EPYC).", "a core hole of a slab in VASP, in PBEsol and then r²SCAN, 4 runs (82 atoms): 191 to 287 s each on 16 vCPUs (AMD EPYC, Intel Xeon).", "a core hole of a slab in VASP, in PBEsol and then r²SCAN and then HSE06, 4 runs (82 atoms): 255 to 336 s each on 16 vCPUs (AMD EPYC, Intel Xeon)."]}